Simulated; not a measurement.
{"title": "HF turning OH into H₂O, with NH₃ as the proton's relay, on GaN(0001), with OH on three in four of the top Ga atoms and H₂O on the rest", "sort": "an anion's removal by an acid", "process": "chemical etching, by neutral molecules or atoms in a vacuum, with no ions, light or solvent", "equation": "*Ga + *OH + HF(g) + NH₃(g) → *Ga–F + H₂O(g) + NH₃(g)", "notation": "A star marks an atom that is bound to the rest of the solid, a dot a dangling bond, and (g) one molecule or atom in the gas.", "surface": "GaN(0001), with OH on three in four of the top Ga atoms and H₂O on the rest.", "molecules": ["HF, hydrogen fluoride", "NH₃, ammonia"], "series": [{"series": "A molecule parts over two of the surface's atoms (the etchant: HF; the surface: GaN(0001), with OH on three in four of the top Ga atoms and H₂O on the rest; the atoms to which its halves are drawn: Ga and OH)", "what_changes": "the proton's relay", "here": "NH₃"}, {"series": "A molecule parts over two of the surface's atoms (the etchant: HF; the proton's relay: NH₃; the atoms to which its halves are drawn: a cation and OH)", "what_changes": "the surface and its site", "here": "GaN(0001), with OH on three in four of the top Ga atoms and H₂O on the rest; Ga and OH"}], "method": {"slab": "The slab was cut from the bulk crystal, with 4 bilayers, and H on three in four of the back's N atoms, which fills its bands. The lowest 2 bilayers and those H are held. The top's arrangement is the lowest in DFT of several that annealing with the learned potential PET-MAD-S proposed. For this record DFT relaxed all but the 57 held atoms of the slab's 132 (Ga₄₈N₄₈H₂₄O₁₂), in a periodic cell of 11.01 by 11.01 Å at 120° (1.05 nm²) that is 27.5 Å high.", "dft": "Plane-wave PAW DFT, with a cutoff of 570 eV (around which the plane waves fade out), a 2×2 mesh of k-points shifted from Γ by 0.5 and 0.5 of a step, Gaussian smearing of 0.01 eV and a dipole correction. Each gas is one molecule in a box, at the same cutoff. Structures were converged on r²SCAN+rVV10's own forces, to 0.03 eV/Å unless a doubt says otherwise, by our optimiser, in which a learned potential only chooses the next point. Each energy is then a single point with a search for lower electronic states, magnetic ones included. The values in HSE06-D3(BJ), rev-vdW-DF2, RPBE and ωB97M-V are such single points on r²SCAN+rVV10's structures, and not those methods' own minima or saddles. RPBE has no dispersion term, so can put a state that dispersion binds, as it does a large adsorbed molecule, far too high.", "search": "Paths were searched with the potential PET-MAD (PET-MAD-S 1.6, learned from r²SCAN without spin), with D3(BJ) added. From 6 choices of reacting atoms it relaxed 179 poses with the bonds half made, tried to climb from 28 of them to saddles, and drove the bonds from 16 other starts, and found 17 paths, repeats included. The choices were of these sorts: over two bonded atoms; over two atoms that aren't bonded. 9 of the lowest paths were then tried in DFT. The record gives one that runs downhill from the gas if there is one, and otherwise the lowest, preferring those without side reactions. Each saddle has a negative curvature in DFT, and was followed down on both sides. A lower path, or another reaction altogether, may exist. Any barrier between the gas and the path's start wasn't searched for in DFT. Beside those counts, a second search from 40 new starts, with another learned potential, offered DFT two further paths. The lowest product was also sought by a second search, from new starts. DFT also relaxed an adsorbed form that an earlier search had met on this surface, for this step or another. That gave the adsorbed complex, in which one gas lies 5.3 Å from the nearest of the surface's reacting atoms.", "zero_point_terms": "They are harmonic, from the vibrations of 18 atoms at and around the reacting bonds, with all the others held.", "warnings": "The optimiser's points go through the program's interface for dynamics, which can warn of a trajectory's energy whenever the search jumps to an unrelated structure. A real change of electronic state at a given structure shows against its single point, and is then listed as a doubt."}, "known_errors": ["This sort of step hasn't been checked against measurements. Where 17 saddles from the same search were set against experiments, mostly for small molecules on silicon and metals, r²SCAN+rVV10's energy from the gas was off by 0.38 eV on average (70% of their mean size), and too low in 16.", "In a random 44 steps with a whole barrier, a harder search from another seed moved that by a mean 0.04 eV (3%), and lowered no highest saddle by over 0.05 eV, but in two it found only a barrier 0.3 or 0.5 eV (5 or 48%) higher. Of eight with a partial or stray path, it lowered one by 1.05 eV (75% of those barriers' mean). Of 11 with no barrier, it gave a saddle in one. ", "Energies are electronic ones, extrapolated to no smearing, with no zero-point, thermal or entropy terms and no spin–orbit coupling. They hold for this slab and coverage, and the slab's size wasn't varied for this case."], "doubts": ["The slab is undoped, so the field of the crystal's spontaneous polarisation isn't screened by carriers.", "Some of these results are doubtful; see the notes after them."], "reacting_bonds": {"mechanism_searched": "The molecule's F goes to Ga. Its H goes to OH, which leaves as H₂O. The proton goes by way of NH₃, which takes it and gives up one of its own.", "site_and_mechanism": "over two atoms that aren't bonded", "bonds_to_form": ["Ga85–F133", "N135–H134", "O131–H136"], "bonds_to_break": ["F133–H134", "N135–H136"], "bonds_free_to_break_or_stay": ["O131–Ga96"]}, "outcome": "Two saddles were found on the path. The step's largest rise is from intermediate 1 to the products apart.", "values": [{"quantity": "barrier, for a later part of the step", "definition": "The energy of saddle 2 less that of intermediate 1. It's the path's largest rise from a minimum to a later saddle. Each method takes its own largest such value, among the sound states that it calculated, so in RPBE it's from the adsorbed complex to saddle 1.", "eV": {"r²SCAN+rVV10": 0.37, "HSE06-D3(BJ)": 0.36, "rev-vdW-DF2": 0.41, "RPBE": 0.62, "ωB97M-V": 0.28}, "agreement": "The slab's 4 methods with dispersion span 0.13 eV, or 35% of r²SCAN+rVV10's value.", "zero_point_term_to_add_eV": {"r²SCAN+rVV10": -0.1}}, {"quantity": "saddle's energy from the gas, for a later part of the step", "definition": "The energy of saddle 1 less that of the reactants apart. It's negative where the saddle lies below the gas's level. Each method takes its own largest such value, among the sound states that it calculated, so in rev-vdW-DF2 it's from the reactants apart to saddle 2.", "eV": {"r²SCAN+rVV10": -1.23, "HSE06-D3(BJ)": -1.01, "rev-vdW-DF2": -1.04, "RPBE": -0.01, "ωB97M-V": -0.93}, "agreement": "The slab's 4 methods with dispersion agree on the sign, and span 0.30 eV, or 24% of r²SCAN+rVV10's value.", "zero_point_term_to_add_eV": {"r²SCAN+rVV10": 0.27}}, {"quantity": "reverse barrier, for a part of the step", "definition": "The energy of saddle 1 less that of intermediate 1. It's the largest such rise on the way back from the path's end.", "eV": {"r²SCAN+rVV10": 0.51, "HSE06-D3(BJ)": 0.44, "rev-vdW-DF2": 0.39, "RPBE": 0.24, "ωB97M-V": 0.53}, "agreement": "The slab's 4 methods with dispersion span 0.14 eV, or 27% of r²SCAN+rVV10's value.", "zero_point_term_to_add_eV": {"r²SCAN+rVV10": -0.02}}, {"quantity": "largest rise", "definition": "Each method's own largest rise from one state to a later one, between the reactants and the products, among the states that it calculated. In r²SCAN+rVV10 it's from intermediate 1 to the products apart.", "eV": {"r²SCAN+rVV10": 1.44, "HSE06-D3(BJ)": 1.2, "rev-vdW-DF2": 1.18, "RPBE": 0.62, "ωB97M-V": 1.21}, "agreement": "The slab's 4 methods with dispersion span 0.26 eV, or 18% of r²SCAN+rVV10's value.", "zero_point_term_to_add_eV": {"r²SCAN+rVV10": -0.28}}, {"quantity": "adsorption energy", "definition": "The energy of the adsorbed complex less that of the reactants apart. It's negative where the gas binds, before it reacts. Only places near the reacting sites were searched.", "eV": {"HSE06-D3(BJ)": -1.32, "rev-vdW-DF2": -1.32, "RPBE": -0.63, "ωB97M-V": -1.16}, "zero_point_term_to_add_eV": {"r²SCAN+rVV10": 0.17}}, {"quantity": "reaction energy", "definition": "The energy of the products apart less that of the reactants apart. It's negative where the step releases energy. The surface after was relaxed from this path's end, and may not be in its lowest form.", "eV": {"r²SCAN+rVV10": -0.29, "HSE06-D3(BJ)": -0.25, "rev-vdW-DF2": -0.26, "RPBE": -0.4, "ωB97M-V": -0.24}, "agreement": "The slab's 4 methods with dispersion agree on the sign, and span 0.05 eV, or 17% of r²SCAN+rVV10's value. RPBE, without dispersion, has the same sign as r²SCAN+rVV10.", "zero_point_term_to_add_eV": {"r²SCAN+rVV10": 0.01}}, {"quantity": "reaction energy to the lowest product found", "definition": "The same equation's energy, to the lowest product of a separate search over sites and conformers, which a learned potential proposed and DFT relaxed. No path to that product was calculated. This case's series take this value. Its route or site: over two bonded atoms. In it Ga85 is bonded to F133, N84, N73 and N76; F133 is bonded to Ga85.", "eV": {"r²SCAN+rVV10": -0.35, "HSE06-D3(BJ)": -0.32, "rev-vdW-DF2": -0.33, "RPBE": -0.47, "ωB97M-V": -0.31}, "agreement": "The slab's 4 methods with dispersion agree on the sign, and span 0.04 eV, or 11% of r²SCAN+rVV10's value. RPBE, without dispersion, has the same sign as r²SCAN+rVV10."}, {"quantity": "reaction energy before anything leaves", "definition": "The energy of the path's end less that of the reactants apart.", "eV": {"r²SCAN+rVV10": -1.4, "HSE06-D3(BJ)": -1.13, "rev-vdW-DF2": -1.07, "RPBE": -0.07, "ωB97M-V": -1.24}, "agreement": "The slab's 4 methods with dispersion agree on the sign, and span 0.33 eV, or 24% of r²SCAN+rVV10's value. RPBE, without dispersion, has the same sign as r²SCAN+rVV10.", "zero_point_term_to_add_eV": {"r²SCAN+rVV10": 0.22}}, {"quantity": "desorption energy of what leaves", "definition": "The energy of the products apart less that of the path's end. It includes the surface's relaxation afterwards, and no barrier to it was searched for.", "eV": {"r²SCAN+rVV10": 1.11, "HSE06-D3(BJ)": 0.88, "rev-vdW-DF2": 0.81, "RPBE": -0.33, "ωB97M-V": 0.99}, "agreement": "The slab's 4 methods with dispersion agree on the sign, and span 0.30 eV, or 27% of r²SCAN+rVV10's value. RPBE, without dispersion, has the opposite sign to r²SCAN+rVV10.", "zero_point_term_to_add_eV": {"r²SCAN+rVV10": -0.22}}], "notes": ["Where two minima follow each other on the path, the saddle between them wasn't located. They can differ in conformation or in bonding.", "The first search's path had its top at -1.23 eV from the reactants apart in r²SCAN+rVV10, and a saddle at which none of the step's bonds was clearly changing. So the search was repeated from another seed. That gave a path whose saddles and end reach -1.23 eV, and whose reaction energy, with any further reactions, is -0.29 eV. It was less sound or not clearly better, so this record gives the first. The first's reaction energy, with any further reactions, is -0.29 eV.", "No rate is given, since the barrier or the vibrations that were calculated don't support one."], "states": {"about": "All of these are r²SCAN+rVV10's, unless a key names another method. An atom's number is its place in the cell, and a bonded neighbour is any atom within about 1.3 times the sum of the covalent radii, which at a saddle can be a mere contact. Energies count from the surface before the step, with any arriving gas far away. An imaginary wavenumber is from DFT's curvature along a direction that the optimiser's model gave, so its size is a lower limit. Stiff vibrations are the harmonic ones above 1300 cm⁻¹, of the atoms around the reacting bonds alone. A slab's gap and edges are those of the whole thin slab at its k-points, surface states and underside included, so they aren't the material's own. Those points omit Γ, so they can overstate even the slab's gap, and serve only to compare states. Where a molecule has no bound empty level, its LUMO is a state of its box. The dipole is the whole cell's, and is positive where its positive end is on top.", "in_order": [{"state": "the surface before the step", "is": "a minimum", "lengths_Å": {"O131–Ga96": 1.84}, "stiff_vibrations_per_cm": [3610, 3707, 3812], "bonded_neighbours_Å": {"Ga85": "O106 1.84, N84 1.94, N73 1.95, N76 1.96", "Ga96": "O131 1.84, N84 1.94, N75 1.95, N80 1.95", "O131": "H132 0.97, Ga96 1.84"}, "bader_charges_e": {"Ga85": 1.74, "Ga96": 1.74, "O131": -1.27}, "gap_eV": {"r²SCAN+rVV10": 3.03, "HSE06-D3(BJ)": 3.76}, "band_edges_from_the_vacuum_eV": {"r²SCAN+rVV10": {"highest_filled": -6.6, "lowest_empty": -3.56}, "HSE06-D3(BJ)": {"highest_filled": -7.2, "lowest_empty": -3.44}}, "dipole_e_Å": -1.27}, {"state": "the first arriving gas", "is": "a molecule of HF", "lengths_Å": {"F133–H134": 0.92}, "stiff_vibrations_per_cm": [4095], "bonded_neighbours_Å": {"F133": "H134 0.92", "H134": "F133 0.92"}, "bader_charges_e": {"F133": -0.72, "H134": 0.72}, "homo_lumo_gap_eV": {"r²SCAN+rVV10": 9.73, "HSE06-D3(BJ)": 10.74}}, {"state": "the second arriving gas", "is": "a molecule of NH₃", "lengths_Å": {"N135–H136": 1.01}, "stiff_vibrations_per_cm": [1670, 1671, 3475, 3592, 3594], "bonded_neighbours_Å": {"N135": "H138 1.01, H136 1.01, H137 1.01", "H136": "N135 1.01"}, "bader_charges_e": {"N135": -1.05, "H136": 0.35}, "homo_lumo_gap_eV": {"r²SCAN+rVV10": 6.23, "HSE06-D3(BJ)": 6.76}}, {"state": "the adsorbed complex", "is": "a minimum off the path, the lowest that was found with the gas whole, which may lie at another site", "lengths_Å": {"N135–H134": 2.97, "F133–H134": 1.07, "N135–H136": 1.01, "H134–O129": 1.27, "N135–H130": 1.52}, "bonded_neighbours_Å": {"O129": "H107 0.98, Ga95 1.86", "H130": "O120 1.06", "F133": "H134 1.07", "H134": "F133 1.07", "N135": "H137 1.01, H138 1.01, H136 1.01", "H136": "N135 1.01"}, "bader_charges_e": {"O129": -1.29, "H130": 0.64, "F133": -0.79, "H134": 0.7, "N135": -1.08, "H136": 0.42, "sum over the atoms from the gas": 0.03}, "gap_eV": {"r²SCAN+rVV10": 3.04, "HSE06-D3(BJ)": 3.77}, "dipole_e_Å": -1.06}, {"state": "the path's start", "is": "a minimum", "energy_eV": -1.48, "lengths_Å": {"Ga85–F133": 3.79, "N135–H134": 1.07, "O131–H136": 2.67, "F133–H134": 1.52, "N135–H136": 1.01, "O131–Ga96": 1.86}, "bonded_neighbours_Å": {"Ga85": "O106 1.83, N73 1.94, N84 1.96, N76 1.96", "Ga96": "O131 1.86, N84 1.94, N75 1.95, N80 1.95", "O131": "H132 0.98, Ga96 1.86", "F133": "H114 1.24", "H134": "N135 1.07", "N135": "H138 1.01, H136 1.01, H134 1.07, H137 1.07", "H136": "N135 1.01"}, "bader_charges_e": {"Ga85": 1.74, "Ga96": 1.74, "O131": -1.25, "F133": -0.79, "H134": 0.57, "N135": -1.13, "H136": 0.43, "sum over the atoms from the gas": 0.05}, "gap_eV": {"r²SCAN+rVV10": 3.02, "HSE06-D3(BJ)": 3.75}, "dipole_e_Å": -0.89, "other_bonds_since_the_reactants": "H114–F133 formed"}, {"state": "saddle 1", "is": "a saddle", "energy_eV": -1.23, "lengths_Å": {"Ga85–F133": 2.88, "N135–H134": 1.07, "O131–H136": 2.68, "F133–H134": 1.51, "N135–H136": 1.01, "O131–Ga96": 1.88}, "angles_deg": {"H134–F133–Ga85": 102, "F133–H134–N135": 170, "H136–N135–H134": 108, "N135–H136–O131": 82, "Ga96–O131–H136": 140}, "imaginary_wavenumber_per_cm": 92, "bonded_neighbours_Å": {"Ga85": "O106 1.85, N73 1.95, N84 1.96, N76 1.97", "Ga96": "O131 1.88, N84 1.95, N75 1.96, N80 1.98", "O131": "H132 0.98, Ga96 1.88", "F133": "none", "H134": "N135 1.07", "N135": "H136 1.01, H138 1.01, H134 1.07, H137 1.08", "H136": "N135 1.01"}, "bader_charges_e": {"Ga85": 1.75, "Ga96": 1.76, "O131": -1.26, "F133": -0.81, "H134": 0.57, "N135": -1.14, "H136": 0.42}, "gap_eV": {"r²SCAN+rVV10": 3.02, "HSE06-D3(BJ)": 3.75}, "dipole_e_Å": -0.74}, {"state": "intermediate 1", "is": "a minimum", "energy_eV": -1.74, "lengths_Å": {"Ga85–F133": 2.21, "N135–H134": 1.04, "O131–H136": 3.42, "F133–H134": 2.29, "N135–H136": 1.01, "O131–Ga96": 1.92}, "bonded_neighbours_Å": {"Ga85": "O106 1.91, N76 1.96, N84 1.98, N73 2.00, F133 2.21", "Ga96": "O131 1.92, N75 1.96, N84 1.97, N80 2.02, F133 2.14", "O131": "H132 0.99, Ga96 1.92", "F133": "Ga88 2.07, Ga96 2.14, Ga85 2.21", "H134": "N135 1.04", "N135": "H136 1.01, H134 1.04, H138 1.05, H137 1.07", "H136": "N135 1.01"}, "bader_charges_e": {"Ga85": 1.79, "Ga96": 1.8, "O131": -1.27, "F133": -0.81, "H134": 0.52, "N135": -1.18, "H136": 0.41}, "gap_eV": {"r²SCAN+rVV10": 3.03, "HSE06-D3(BJ)": 3.76}, "dipole_e_Å": -0.65, "other_bonds_since_the_reactants": "Ga88–F133 and Ga96–F133 formed"}, {"state": "intermediate 2", "is": "a minimum", "energy_eV": -1.74, "lengths_Å": {"Ga85–F133": 2.21, "N135–H134": 1.05, "O131–H136": 1.78, "F133–H134": 2.37, "N135–H136": 1.04, "O131–Ga96": 1.92}, "other_bonds_since_the_reactants": "Ga88–F133 and Ga96–F133 formed"}, {"state": "saddle 2", "is": "a saddle", "energy_eV": -1.37, "lengths_Å": {"Ga85–F133": 2.33, "N135–H134": 1.01, "O131–H136": 1.02, "F133–H134": 3.27, "N135–H136": 1.65, "O131–Ga96": 1.96}, "angles_deg": {"H134–F133–Ga85": 97, "F133–H134–N135": 75, "H136–N135–H134": 127, "N135–H136–O131": 160, "Ga96–O131–H136": 119}, "imaginary_wavenumber_per_cm": 155, "bonded_neighbours_Å": {"Ga85": "O106 1.87, N84 1.97, N76 1.97, N73 1.98, F133 2.33", "Ga96": "N84 1.94, N75 1.95, N80 2.01, O131 1.96, F133 2.17", "O131": "H132 1.01, H136 1.02, Ga96 1.96", "F133": "Ga88 2.08, Ga96 2.17, Ga85 2.33", "H134": "N135 1.01", "N135": "H134 1.01, H138 1.01, H137 1.03", "H136": "O131 1.02"}, "bader_charges_e": {"Ga85": 1.78, "Ga96": 1.8, "O131": -1.29, "F133": -0.82, "H134": 0.36, "N135": -1.13, "H136": 0.64}, "gap_eV": {"r²SCAN+rVV10": 3.03, "HSE06-D3(BJ)": 3.76}, "dipole_e_Å": -0.68, "other_bonds_since_the_reactants": "Ga88–F133 formed"}, {"state": "the path's end", "is": "a minimum", "energy_eV": -1.4, "lengths_Å": {"Ga85–F133": 2.33, "N135–H134": 1.01, "O131–H136": 1.01, "F133–H134": 3.42, "N135–H136": 1.69, "O131–Ga96": 1.96}, "bonded_neighbours_Å": {"Ga85": "O106 1.87, N84 1.96, N76 1.97, N73 1.97, F133 2.33", "Ga96": "N84 1.93, N75 1.95, N80 2.00, O131 1.96, F133 2.17", "O131": "H132 1.01, H136 1.01, Ga96 1.96", "F133": "Ga88 2.08, Ga96 2.17, Ga85 2.33", "H134": "N135 1.01", "N135": "H134 1.01, H138 1.01, H137 1.03", "H136": "O131 1.01"}, "bader_charges_e": {"Ga85": 1.78, "Ga96": 1.8, "O131": -1.29, "F133": -0.82, "H134": 0.36, "N135": -1.14, "H136": 0.65}, "gap_eV": {"r²SCAN+rVV10": 3.04, "HSE06-D3(BJ)": 3.76}, "dipole_e_Å": -0.72, "other_bonds_since_the_reactants": "Ga88–F133 and Ga96–F133 formed"}, {"state": "the surface after the step", "is": "a minimum", "lengths_Å": {"Ga85–F133": 3.45}, "stiff_vibrations_per_cm": [3584, 3781], "bonded_neighbours_Å": {"Ga85": "O106 1.83, N84 1.95, N73 1.95, N76 1.96", "Ga96": "F133 1.81, N84 1.92, N80 1.93, N75 1.94", "F133": "Ga96 1.81"}, "bader_charges_e": {"Ga85": 1.75, "Ga96": 1.77, "F133": -0.77}, "gap_eV": {"r²SCAN+rVV10": 3.03, "HSE06-D3(BJ)": 3.76}, "band_edges_from_the_vacuum_eV": {"r²SCAN+rVV10": {"highest_filled": -6.77, "lowest_empty": -3.74}, "HSE06-D3(BJ)": {"highest_filled": -7.38, "lowest_empty": -3.62}}, "dipole_e_Å": -1.37, "other_bonds_since_the_reactants": "Ga96–F133 formed"}, {"state": "the first leaving gas", "is": "a molecule of H₂O", "lengths_Å": {"O131–H136": 0.96}, "stiff_vibrations_per_cm": [1642, 3812, 3913], "bonded_neighbours_Å": {"O131": "H132 0.96, H136 0.96", "H136": "O131 0.96"}, "bader_charges_e": {"O131": -1.14, "H136": 0.57}, "homo_lumo_gap_eV": {"r²SCAN+rVV10": 7.22, "HSE06-D3(BJ)": 7.97}}, {"state": "the second leaving gas", "is": "a molecule of NH₃", "lengths_Å": {"N135–H134": 1.01}, "stiff_vibrations_per_cm": [1669, 1670, 3472, 3592, 3592], "bonded_neighbours_Å": {"H134": "N135 1.01", "N135": "H138 1.01, H137 1.01, H134 1.01"}, "bader_charges_e": {"H134": 0.35, "N135": -1.05}, "homo_lumo_gap_eV": {"r²SCAN+rVV10": 6.23, "HSE06-D3(BJ)": 6.76}}]}, "structures": {"about": "Positions in Å of the reacting groups and the atoms that hold them, with the vacuum along +z. The minima and saddles are r²SCAN+rVV10's. The slab is periodic in its plane, so two bonded atoms may be printed a cell apart.", "the path's start": "N73 -1.85 6.37 14.72; N75 0.90 1.58 14.79; N76 0.93 4.77 14.80; N80 -1.85 0.00 14.70; N84 -1.83 3.20 14.78; Ga85 -0.93 4.82 15.43; Ga88 1.85 3.17 15.36; Ga96 -0.95 1.58 15.39; O106 -1.10 5.19 17.21; H114 1.36 3.35 17.99; O131 -1.19 1.28 17.22; H132 -2.15 1.15 17.35; F133 0.44 3.66 18.77; H134 -0.99 3.19 18.97; N135 -2.01 3.01 19.24; H136 -2.07 2.07 19.61; H137 -2.66 3.09 18.41; H138 -2.28 3.68 19.96", "saddle 1": "N73 -1.86 6.38 14.71; N75 0.89 1.59 14.83; N76 0.92 4.77 14.82; N80 -1.85 0.00 14.70; N84 -1.83 3.20 14.83; Ga85 -0.93 4.83 15.46; Ga88 1.86 3.18 15.37; Ga96 -0.96 1.58 15.48; O106 -1.15 5.39 17.21; H114 1.56 3.07 17.69; O131 -1.34 1.07 17.25; H132 -2.30 0.86 17.34; F133 0.13 3.21 17.60; H134 -1.09 3.01 18.47; N135 -1.99 3.04 19.03; H136 -2.06 2.18 19.58; H137 -2.80 3.06 18.32; H138 -2.03 3.85 19.64", "saddle 2": "N73 -1.84 6.36 14.72; N75 0.92 1.56 14.76; N76 0.94 4.78 14.77; N80 -1.82 0.04 14.74; N84 -1.85 3.21 14.78; Ga85 -0.90 4.79 15.47; Ga88 1.77 3.16 15.47; Ga96 -0.90 1.67 15.47; O106 -1.13 5.37 17.23; H114 1.78 2.45 17.80; O131 -1.40 1.24 17.31; H132 -2.31 0.82 17.38; F133 0.12 3.12 16.73; H134 -1.34 3.80 19.58; N135 -1.84 3.00 19.22; H136 -1.37 1.98 18.01; H137 -2.64 3.33 18.66; H138 -2.22 2.50 20.02", "the path's end": "N73 -1.84 6.37 14.73; N75 0.92 1.56 14.75; N76 0.93 4.77 14.76; N80 -1.81 0.05 14.73; N84 -1.86 3.21 14.78; Ga85 -0.90 4.79 15.46; Ga88 1.78 3.16 15.47; Ga96 -0.90 1.67 15.46; O106 -1.11 5.36 17.23; H114 1.78 2.34 17.76; O131 -1.39 1.26 17.31; H132 -2.28 0.81 17.41; F133 0.12 3.12 16.72; H134 -1.47 3.84 19.66; N135 -1.88 3.01 19.25; H136 -1.36 2.01 17.99; H137 -2.69 3.29 18.68; H138 -2.23 2.44 20.01"}, "notes_on_the_results": {"doubts": ["At the path's start F133–H134 parted already. No saddle was located for that, and one may lie higher.", "One of the adsorbed forms that were tried reacted as DFT relaxed it, by this step or another, so there may be a way with no barrier.", "At saddle 2 none of the step's own bonds is clearly forming or breaking: each is either well beyond a bond's length or little changed by the unstable mode, in which H116 moves most. So it's either a very loose saddle or that of another motion on the way, such as a group's turning. Values that rest on it are this path's, and a better path may lie lower."]}, "run_times": ["search for the step's paths with the learned potential PET-MAD and D3(BJ), 2 runs (138 atoms): 8,059 to 10,417 s each on 16 vCPUs (AMD EPYC, Intel Xeon).", "starts for a second search with the learned potential PET-MAD and D3(BJ), 2 runs (138 atoms): 484 to 490 s each on 8 vCPUs (AMD EPYC, Intel Xeon).", "searches for saddles and their ends with a learned potential, and not DFT, 2 runs (138 atoms): 171 to 178 s each on one shared H100.", "single points on a second search's paths with the learned potential PET-MAD and D3(BJ), 2 runs (138 atoms): 238 to 317 s each on 4 vCPUs (AMD EPYC, Intel Xeon).", "r²SCAN+rVV10 relaxation, with the learned potential PET-MAD choosing the steps, 19 runs (131 to 138 atoms): 66 to 442 s each on 16 vCPUs (AMD EPYC, AMD EPYC 9755, Intel Xeon, Intel Xeon 6975P-C).", "r²SCAN+rVV10 single point, with a search for lower electronic states, 31 runs (131 to 138 atoms): 122 to 375 s each on 16 vCPUs (AMD EPYC, AMD EPYC 9755, Intel Xeon, Intel Xeon 6975P-C).", "r²SCAN+rVV10 relaxation of a molecule in the DFT code, with the learned potential PET-MAD choosing the steps, 7 runs (2 to 4 atoms): 11 to 48 s each on 8 vCPUs (AMD EPYC, Intel Xeon).", "r²SCAN+rVV10 single point of a molecule in the DFT code, with a search for lower electronic states, 7 runs (2 to 4 atoms): 15 to 31 s each on 8 vCPUs (AMD EPYC, Intel Xeon).", "r²SCAN+rVV10 search for saddles and their ends in the DFT code, with the learned potential PET-MAD choosing the steps, 2 runs (138 atoms): 2,537 to 2,797 s each on 16 vCPUs (AMD EPYC).", "search for the lowest product with the learned potential PET-MAD and D3(BJ), 2 runs (134 to 138 atoms): 357 to 491 s each on 16 vCPUs (AMD EPYC, Intel Xeon).", "first guesses at the step's saddles with the learned potential PET-MAD and D3(BJ) (134 atoms): 494 s on 16 vCPUs (AMD EPYC).", "relaxations with a learned potential, and not DFT (131 atoms): 32 s on one shared H100.", "checks of the proposed structures with the learned potential PET-MAD and D3(BJ) (134 atoms): 56 s on 8 vCPUs (Intel Xeon).", "relaxations with the learned potential PET-MAD and D3(BJ) (131 atoms): 47 s on 8 vCPUs (AMD EPYC).", "rev-vdW-DF2 single point, with a search for lower electronic states, 3 runs (131 to 138 atoms): 103 to 251 s each on 16 vCPUs (AMD EPYC, AMD EPYC 9755).", "RPBE single point, with a search for lower electronic states, 3 runs (131 to 138 atoms): 92 to 196 s each on 16 vCPUs (AMD EPYC, AMD EPYC 9755).", "HSE06-D3(BJ) single point, with a search for lower electronic states (131 atoms): 1,778 s on 16 vCPUs (Intel Xeon).", "ωB97M-V single point, with a search for lower electronic states (131 atoms): 5,519 s on 16 vCPUs (Intel Xeon).", "rev-vdW-DF2 single point of a molecule in the DFT code, with a search for lower electronic states, 6 runs (2 to 4 atoms): 9 to 31 s each on 8 vCPUs (AMD EPYC, Intel Xeon).", "RPBE single point of a molecule in the DFT code, with a search for lower electronic states, 6 runs (2 to 4 atoms): 6 to 20 s each on 8 vCPUs (AMD EPYC, Intel Xeon).", "HSE06-D3(BJ) single point of a molecule in the DFT code, with a search for lower electronic states, 6 runs (2 to 4 atoms): 12 to 31 s each on 8 vCPUs (AMD EPYC, Intel Xeon).", "ωB97M-V single point of a molecule in the DFT code, with a search for lower electronic states, 6 runs (2 to 4 atoms): 30 to 87 s each on 8 vCPUs (AMD EPYC, Intel Xeon).", "HSE06-D3(BJ) single point, with a search for lower electronic states (132 atoms): 34 s on one H200.", "ωB97M-V single point, with a search for lower electronic states (132 atoms): 61 s on one H200.", "rev-vdW-DF2 single points on 6 structures in the DFT code, with a search for lower electronic states, 2 runs (138 atoms): 910 to 1,431 s each on 16 vCPUs (Intel Xeon).", "RPBE single points on 6 structures in the DFT code, with a search for lower electronic states, 2 runs (138 atoms): 648 to 733 s each on 16 vCPUs (Intel Xeon).", "HSE06-D3(BJ) single points on 6 structures in the DFT code, with a search for lower electronic states (138 atoms): 9,792 s on 16 vCPUs (Intel Xeon).", "ωB97M-V single points on 6 structures in the DFT code, with a search for lower electronic states (138 atoms): 34,952 s on 16 vCPUs (Intel Xeon).", "r²SCAN+rVV10 force constants by finite differences in the DFT code, 14 runs (131 to 138 atoms): 943 to 4,614 s each on 16 vCPUs (AMD EPYC, AMD EPYC 9755, Intel Xeon).", "r²SCAN+rVV10 force constants by finite differences in the DFT code, 6 runs (2 to 4 atoms): 25 to 94 s each on 8 vCPUs (AMD EPYC, Intel Xeon).", "HSE06-D3(BJ) single point, with a search for lower electronic states (138 atoms): 26 s on one H100.", "ωB97M-V single point, with a search for lower electronic states (138 atoms): 59 s on one H100.", "HSE06-D3(BJ) single points on 6 structures in the DFT code, with a search for lower electronic states (138 atoms): 160 s on one H100.", "ωB97M-V single points on 6 structures in the DFT code, with a search for lower electronic states (138 atoms): 359 s on one H100."]}